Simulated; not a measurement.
{"conductor": "W (bcc)", "boundary": "Σ3 (112)[1-10] symmetric tilt boundary (the coherent twin)", "disorientation_deg": 60.0, "guest": "Mg", "series": ["The resistance that guests add to the Σ3 (112)[1-10] symmetric tilt boundary of W (bcc)", "The resistance that Mg adds to conductors' grain boundaries"], "method": "Landauer transmission at zero bias between two semi-infinite perfect crystals, from plane-wave PAW DFT in our DFT code, in r²SCAN, PBEsol, LAK (the meta-GGA of Lebeda, Aschebrock and Kümmel) and PBEsol+SOC (with spin–orbit coupling), all on one structure. The junction's potential comes from a slab of 39 atoms, with about 15 Å or more of each crystal, k-points that span 38 Å or more, a Gaussian smearing of 0.1 eV and no search for lower electronic states. Each crystal's potential comes from a bulk run of its own. The plane waves fade out smoothly around 330 eV in r²SCAN, 330 eV in PBEsol, 570 eV in LAK and 330 eV in PBEsol+SOC. The conductance per area, G, is averaged over the electrons' energies at 300 K, with the atoms at rest, and is summed over 3,010 inequivalent k-points in r²SCAN, which the program refined. With G₁ and G₂ the perfect crystals' ballistic conductances, the specific resistance is 1/G − (1/G₁ + 1/G₂)/2, a formula that takes the arriving electrons' directions to be randomised. 1 fΩ m² is 10⁻¹⁵ Ω m². Those sizes and methods are of the cell with 8.13 guests per nm². The clean boundary has the same cutoffs, in its own repeat.", "structure_found_by": "The clean boundary is flat, ordered and at 0 K. 3,727 trials on interatomic potentials, ranked by the learned potential PET-MAD, proposed its forms. r²SCAN relaxed the best in a periodic bicrystal, whose boundaries are about 13 Å apart, and this is the lowest that ended soundly, or the simplest that ties with it. It was then set between two perfect crystals at r²SCAN's lattice, which were held at the offset of that bicrystal's grains, and r²SCAN relaxed the 19 Å between them again, in a slab with about 7 Å or more of each. At 1.36 guests per nm², a learned potential proposed the guest's sites, r²SCAN relaxed 3 of them, and the lowest sound one was taken. Each denser cell starts from that site in a smaller repeat, with no new search, so it needn't be the lowest form at its coverage, and whether it would form wasn't calculated. Every cell was relaxed as a bicrystal with guests at one of its two boundaries, whose grains could part and slide, and then between perfect crystals as the clean one was. The guests are an ordered array, and not a random one. The dilute guest had no moment over 0.1 μB, so no cell has spin.", "tests": "On 15 ordered grain boundaries in 11 conductors, 25 Å of each crystal in the slab changed the resistance by at most 0.5%. Relaxing a region about 10 Å thicker around each of those boundaries changed its resistance by at most 2%. As a second code, SIESTA with TBtrans repeated 200 of our smaller ordered boundaries in PBEsol, on the same structures and by the same formula. Of those, 95 had a guest, and 183 were drawn at random. It gave no result on 2 more. Our DFT code's whole resistance differed from SIESTA's by a median 1.3%, and by at most 20%. In seven null tests, in which the guest was the host's own atom in a shaken supercell, the resistance came within 1.5% of the clean boundary's, and our margin for a real change is twice that. Without the refined run, what the guests add in the main method moved by a median 0.2% of the clean boundary's resistance, and by at most 3%, in 51 cells of 19 cases. A null test at copper's coherent twin was then 3.6% off, so without that run the margin is 7% at a boundary that reflects under a tenth.", "lab_check": "We found no usable measurement of what a known amount of an impurity adds to a boundary's resistance. On elemental metals' clean boundaries this method missed its lab check, as in earlier studies, since real polycrystals resisted up to several times as much.", "the_dilute_site": {"about": "In r²SCAN, PBEsol and RPBE, on r²SCAN's structures, scaled to each method's lattice, at a fixed length and at 0 K. A negative energy favours the boundary over the guest's lowest site in the bulk. In 20 tests, twice the area moved such an energy by about 0.04 eV on average (3 to 6% of the mean size), and by 0.2 eV at most. The lab check above isn't of these energies.", "sort": "in place of W", "distance_from_the_boundary's_plane_A": 1.36, "segregation_energy_eV": {"r²SCAN": -0.12, "PBEsol": -0.04, "RPBE": -0.07}}, "by_coverage": [{"guests_per_nm2": 1.36, "guests'_spacing_along_their_rows_and_between_those_A": [9.0, 8.2], "doubts": ["Some of these results are doubtful; see the notes after them."], "results": {"r²SCAN": {"specific_resistance_fOhm_m2": 1.2, "conductance_per_fOhm_m2": 0.4177, "perfect_crystal's_ballistic_conductance_per_fOhm_m2": 0.838, "percent_of_channels_reflected": 50.2, "program's_estimate_of_the_k_sum's_error_in_the_conductance_percent": 0.7}, "PBEsol": {"specific_resistance_fOhm_m2": 1.12, "conductance_per_fOhm_m2": 0.453, "perfect_crystal's_ballistic_conductance_per_fOhm_m2": 0.922, "percent_of_channels_reflected": 50.8, "program's_estimate_of_the_k_sum's_error_in_the_conductance_percent": 0.9}, "LAK": {"specific_resistance_fOhm_m2": 1.43, "conductance_per_fOhm_m2": 0.357, "perfect_crystal's_ballistic_conductance_per_fOhm_m2": 0.731, "percent_of_channels_reflected": 51.2, "program's_estimate_of_the_k_sum's_error_in_the_conductance_percent": 0.8}, "PBEsol+SOC": {"specific_resistance_fOhm_m2": 1.29, "conductance_per_fOhm_m2": 0.389, "perfect_crystal's_ballistic_conductance_per_fOhm_m2": 0.782, "percent_of_channels_reflected": 50.3, "program's_estimate_of_the_k_sum's_error_in_the_conductance_percent": 0.9}}, "clean_boundary's_specific_resistance_fOhm_m2": {"r²SCAN": 0.996, "PBEsol": 0.964, "LAK": 1.11, "PBEsol+SOC": 1.19}, "added_resistance_fOhm_m2": {"r²SCAN": 0.205, "PBEsol": 0.159, "LAK": 0.33, "PBEsol+SOC": 0.1}, "added_as_percent_of_the_clean": {"r²SCAN": 21, "PBEsol": 16, "LAK": 30, "PBEsol+SOC": 9}, "agreement": "All 4 methods with a value have it raise the resistance, by 9% to 30%.", "in_r²SCAN": {"guest's_neighbours_within_1.25_times_its_shortest_bonds_A": {"W": [2.73, 2.76, 2.76, 2.77, 2.78, 2.83, 2.86, 2.86, 3.1, 3.12, 3.12, 3.15, 3.15]}, "widening_over_the_clean_boundary_A": 0.0, "grains'_slide_from_the_start_A": 0.05, "largest_change_in_a_distance_under_3.5_A_from_the_start_A": 0.02, "guest's_Bader_charge_e": 1.58}, "notes_on_the_results": {"doubts": ["The methods differ by more than twofold on what the guest adds, so its size is unsettled.", "In r²SCAN and PBEsol and LAK and PBEsol+SOC this cell or the clean one lacks the second, refined self-consistent run, so their difference is less sure.", "In the transmission's longer slab r²SCAN leaves a force of 0.12 eV/Å on a relaxed atom."]}}, {"guests_per_nm2": 2.71, "guests'_spacing_along_their_rows_and_between_those_A": [5.3, 7.0], "doubts": ["Some of these results are doubtful; see the notes after them."], "results": {"r²SCAN": {"specific_resistance_fOhm_m2": 1.44, "conductance_per_fOhm_m2": 0.3792, "perfect_crystal's_ballistic_conductance_per_fOhm_m2": 0.838, "percent_of_channels_reflected": 54.7, "program's_estimate_of_the_k_sum's_error_in_the_conductance_percent": 0.7}, "PBEsol": {"specific_resistance_fOhm_m2": 1.32, "conductance_per_fOhm_m2": 0.4157, "perfect_crystal's_ballistic_conductance_per_fOhm_m2": 0.921, "percent_of_channels_reflected": 54.9, "program's_estimate_of_the_k_sum's_error_in_the_conductance_percent": 0.7}, "LAK": {"specific_resistance_fOhm_m2": 1.83, "conductance_per_fOhm_m2": 0.3125, "perfect_crystal's_ballistic_conductance_per_fOhm_m2": 0.732, "percent_of_channels_reflected": 57.3, "program's_estimate_of_the_k_sum's_error_in_the_conductance_percent": 0.7}, "PBEsol+SOC": {"specific_resistance_fOhm_m2": 1.56, "conductance_per_fOhm_m2": 0.3523, "perfect_crystal's_ballistic_conductance_per_fOhm_m2": 0.781, "percent_of_channels_reflected": 54.9, "program's_estimate_of_the_k_sum's_error_in_the_conductance_percent": 0.8}}, "clean_boundary's_specific_resistance_fOhm_m2": {"r²SCAN": 0.996, "PBEsol": 0.964, "LAK": 1.11, "PBEsol+SOC": 1.19}, "added_resistance_fOhm_m2": {"r²SCAN": 0.448, "PBEsol": 0.356, "LAK": 0.73, "PBEsol+SOC": 0.37}, "added_as_percent_of_the_clean": {"r²SCAN": 45, "PBEsol": 37, "LAK": 66, "PBEsol+SOC": 31}, "agreement": "All 4 methods with a value have it raise the resistance, by 31% to 66%.", "in_r²SCAN": {"guest's_neighbours_within_1.25_times_its_shortest_bonds_A": {"W": [2.73, 2.75, 2.76, 2.77, 2.78, 2.82, 2.86, 2.88, 3.07, 3.09, 3.1, 3.14, 3.15]}, "widening_over_the_clean_boundary_A": 0.0, "grains'_slide_from_the_start_A": 0.14, "largest_change_in_a_distance_under_3.5_A_from_the_start_A": 0.22, "guest's_Bader_charge_e": 1.58}, "notes_on_the_results": {"doubts": ["The methods differ by more than twofold on what the guest adds, so its size is unsettled.", "In r²SCAN and PBEsol and LAK and PBEsol+SOC this cell or the clean one lacks the second, refined self-consistent run, so their difference is less sure.", "In the transmission's longer slab r²SCAN leaves a force of 0.11 eV/Å on a relaxed atom."]}}, {"guests_per_nm2": 8.13, "guests'_spacing_along_their_rows_and_between_those_A": [2.7, 4.5], "doubts": ["Some of these results are doubtful; see the notes after them."], "results": {"r²SCAN": {"specific_resistance_fOhm_m2": 1.62, "conductance_per_fOhm_m2": 0.3547, "perfect_crystal's_ballistic_conductance_per_fOhm_m2": 0.837, "percent_of_channels_reflected": 57.6, "program's_estimate_of_the_k_sum's_error_in_the_conductance_percent": 0.7}, "PBEsol": {"specific_resistance_fOhm_m2": 1.5, "conductance_per_fOhm_m2": 0.3872, "perfect_crystal's_ballistic_conductance_per_fOhm_m2": 0.921, "percent_of_channels_reflected": 58.0, "program's_estimate_of_the_k_sum's_error_in_the_conductance_percent": 0.7}, "LAK": {"specific_resistance_fOhm_m2": 2.01, "conductance_per_fOhm_m2": 0.2964, "perfect_crystal's_ballistic_conductance_per_fOhm_m2": 0.733, "percent_of_channels_reflected": 59.5, "program's_estimate_of_the_k_sum's_error_in_the_conductance_percent": 0.7}, "PBEsol+SOC": {"specific_resistance_fOhm_m2": 1.67, "conductance_per_fOhm_m2": 0.3393, "perfect_crystal's_ballistic_conductance_per_fOhm_m2": 0.782, "percent_of_channels_reflected": 56.6, "program's_estimate_of_the_k_sum's_error_in_the_conductance_percent": 0.8}}, "clean_boundary's_specific_resistance_fOhm_m2": {"r²SCAN": 0.996, "PBEsol": 0.964, "LAK": 1.11, "PBEsol+SOC": 1.19}, "added_resistance_fOhm_m2": {"r²SCAN": 0.629, "PBEsol": 0.533, "LAK": 0.9, "PBEsol+SOC": 0.48}, "added_as_percent_of_the_clean": {"r²SCAN": 63, "PBEsol": 55, "LAK": 82, "PBEsol+SOC": 40}, "agreement": "All 4 methods with a value have it raise the resistance, by 40% to 82%.", "in_r²SCAN": {"guest's_neighbours_within_1.25_times_its_shortest_bonds_A": {"W": [2.74, 2.75, 2.75, 2.84, 2.9, 2.9, 3.04, 3.04, 3.12, 3.26, 3.26], "Mg": [2.74, 2.74]}, "widening_over_the_clean_boundary_A": 0.06, "grains'_slide_from_the_start_A": 0.21, "largest_change_in_a_distance_under_3.5_A_from_the_start_A": 0.14, "guest's_Bader_charge_e": 1.56}, "notes_on_the_results": {"doubts": ["The methods differ by more than twofold on what the guest adds, so its size is unsettled.", "In r²SCAN and PBEsol and LAK and PBEsol+SOC this cell or the clean one lacks the second, refined self-consistent run, so their difference is less sure.", "In the transmission's longer slab r²SCAN leaves a force of 0.10 eV/Å on a relaxed atom."]}}], "the_boundary": {"about": "In r²SCAN, for the clean boundary in the periodic bicrystal. A bond joins atoms within 3.83 Å. An atom is disturbed if its neighbours lie, as a root mean square, over a tenth of the shortest bond from their places in either grain.", "lattice_constants_A": [3.169, 3.169, 3.169], "energy_J_m2": 0.831, "excess_volume_A3_per_A2": 0.09, "repeat's_area_A2": 12.3, "the_boundary's_plane_is": "a mirror", "disturbed_atoms_per_nm2": 24.4, "net_bonds_missing_per_nm2": 8.1, "shortest_distances_A": {"bicrystal": {"W–W": 2.72}, "bulk": {"W–W": 2.74}}}, "structure_at_8.13_guests_per_nm2": {"guest's_place_among_the_atoms_between_counted_from_0": 6, "repeat_in_the_plane_A": [[4.4816, 0.0, 0.0], [0.0, 2.7444, 0.0]], "lower_crystal": {"fills_the_heights_below_A": 3.281, "vectors_A": [[0.0, 2.7444, 0.0], [-4.4816, 0.0, 0.0], [2.2408, -0.9148, 1.2937]], "atoms_A": [["W", 2.241, 1.346, 6.515]]}, "atoms_between_A": [["W", 2.241, 0.433, 3.931], ["W", 0.0, 2.266, 5.219], ["W", 2.241, 1.342, 6.521], ["W", 0.0, 0.441, 7.793], ["W", 2.241, 2.236, 9.106], ["W", 0.0, 1.375, 10.372], ["Mg", 2.241, 0.568, 11.737], ["W", 0.0, 2.092, 13.109], ["W", 2.241, 0.22, 14.454], ["W", 0.001, 1.153, 15.737], ["W", 2.242, 2.067, 17.011], ["W", 0.001, 0.242, 18.315], ["W", 2.242, 1.144, 19.609], ["W", 0.001, 2.06, 20.905], ["W", 2.242, 0.235, 22.193]], "upper_crystal": {"fills_the_heights_above_A": 22.84, "vectors_A": [[0.0, -2.7444, 0.0], [4.4816, 0.0, 0.0], [-2.2408, 0.9148, 1.2937]], "atoms_A": [["W", 2.242, 1.144, 19.606]]}}, "run_times": ["r²SCAN relaxation between two leads, in our DFT code, 2 runs (25 atoms): 31 to 66 s each on 16 vCPUs (AMD EPYC, AMD EPYC 9755).", "r²SCAN relaxation of a bicrystal and its third vector, in our DFT code, 2 runs (120 atoms): 101 to 185 s each on 32 vCPUs (AMD EPYC 9755, Intel Xeon).", "r²SCAN relaxation between two leads, in our DFT code, 2 runs (75 to 150 atoms): 72 to 316 s each on 32 vCPUs (AMD EPYC, AMD EPYC 9755).", "r²SCAN transmission in our DFT code, 2 runs (117 to 234 atoms): 1,642 to 2,480 s each on 32 vCPUs (AMD EPYC).", "PBEsol transmission in our DFT code, 2 runs (117 to 234 atoms): 1,413 to 2,211 s each on 32 vCPUs (AMD EPYC).", "LAK transmission in our DFT code, 2 runs (117 to 234 atoms): 2,869 to 11,435 s each on 32 vCPUs (AMD EPYC).", "PBEsol+SOC transmission in our DFT code, 3 runs (39 to 234 atoms): 74 to 1,191 s each on one H100.", "r²SCAN transmission in our DFT code, 2 runs (39 atoms): 390 to 1,113 s each on 16 vCPUs (AMD EPYC 9755, Intel Xeon).", "PBEsol transmission in our DFT code, 2 runs (39 atoms): 310 to 652 s each on 16 vCPUs (AMD EPYC, Intel Xeon 6975P-C).", "LAK transmission in our DFT code, 2 runs (39 atoms): 623 to 1,723 s each on 16 vCPUs (AMD EPYC 9755).", "r²SCAN relaxation of a bicrystal and its third vector, in our DFT code, 4 runs (20 to 60 atoms): 28 to 169 s each on 16 vCPUs (AMD EPYC, AMD EPYC 9755).", "PBEsol+SOC transmission in our DFT code (39 atoms): 2,721 s on 32 vCPUs (AMD EPYC 9755)."]}